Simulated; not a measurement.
{"material": "amorphous SiO₂/largely crystalline HfO₂ with an oxide layer of 75% Ba and 25% Po", "family": "dipole layers between amorphous silica and largely crystalline hafnia", "design": {"dopant": "Ba", "codopant": "Po", "share": 25}, "added_cations_1e14_per_cm2": {"Ba": 5.44, "Po": 1.81}, "method": "Learned potentials made this structure. NEP89 quenched the two films, and PET-MAD relaxed them, and then, with every mass set to 25 u, melted the middle of the stack at 5000 K, held it at 3200 K for 4.5 ps, cooled it to 1400 K in 9 ps and then to 100 K, and relaxed it. r²SCAN at 500 eV (PAW, Γ point, dipole correction) then relaxed it for up to 12 steps, towards 0.12 eV/Å. Atoms tagged 0 stayed where the potentials put them, and those tagged 2 moved as one body. The undoped stacks' and crystalline oxides' values were calculated beforehand in the DFT code, with the same PAW files. A threshold shift is the vacuum step of a blank, which is the same stack with a layer of HfO₂, less this stack's.", "check_against_measurements": "This method missed its check: for six elements, differences between mean shifts were 0.32 V off, where 0.25 was allowed and predicting no change gives 0.44. That supports a large change's direction, and not its size. The other quantities are unchecked. No measured shift was compared for Ba. No measured shift was compared for Po.", "limits": "There is no silicon channel, gate metal or fixed charge, and the layer was put at the interface by hand. The potentials have no explicit long-range electrostatics. PET-MAD's energies favour large dipoles more than r²SCAN's do, so it probably exaggerates differences between layers. The slab's free faces can set its gap. The melt's height is fixed by an assumed volume for each oxide, which the added thickness mostly repeats.", "note": "This is one small glass. Its step scatters from glass to glass by 0.6 to 1.2 V, depending on the layer, so only the mean of many is a prediction. A state's shares are as the DFT code divides it among the atoms, and another division would give other shares.", "zero_of_the_shifts": "The blank only adds HfO₂ to HfO₂, which should shift nothing, yet its vacuum step lies 0.26 ± 0.05 V from that of the stack with no layer, for an unknown cause. So the zero of these shifts is unsure by about that much, and those from the blank were mostly more negative than the measured ones.", "threshold_shift_of_all_cells_V": {"mean": -1.208, "standard_error": 0.083, "cells": 128, "mean_from_the_stack_with_no_layer": -0.944}, "r2SCAN": {"vacuum_step_hafnia_less_silica_eV": -0.469, "slab_gap_eV": 3.466, "highest_filled_state_shares": {"O": 0.95, "Si": 0.01, "Hf": 0.04, "Po": 0.0, "Ba": 0.01}, "lowest_empty_state_shares": {"O": 0.47, "Si": 0.02, "Hf": 0.0, "Po": 0.48, "Ba": 0.03}, "threshold_shift_V": -0.078, "largest_force_left_eV_per_angstrom": 0.07, "dopants": {"Ba": {"effective_coordination_number": 5.44, "oxygen_bond_angstrom": 2.693, "share_of_its_oxygens_on_Si": 0.73, "share_of_its_oxygens_on_Hf": 0.37}, "Po": {"effective_coordination_number": 3.37, "oxygen_bond_angstrom": 2.043, "share_of_its_oxygens_on_Si": 0.71, "share_of_its_oxygens_on_Hf": 0.0}}, "Si_O_Si_bridges": 38, "oxygens_on_one_Si": 20, "O_O_bonds": 0}, "structure_from_the_learned_potentials": {"cell_angstrom": [10.5, 10.5, 30.0], "elements": "O O Si Si O O O O O Si O O O Si Si Si O O Si O Si O O Si O Si O Si O O O O O O O Si Si O Si O Si Si Si O O O Si Si O Si O O O O Si O O Si O O O O O O Si O O O O O Si O Hf O O O O Hf Hf Hf O O O O O Hf O Hf O Hf O O O O Hf Hf O O Hf O O O Hf Hf Hf O O O O Hf O O Hf O O Hf Hf O O O O O O O O Hf O Hf O O O O Hf O O O Hf Hf O Hf O O Hf O O Po O O Ba Ba O O O Ba O Ba O O Po Ba O Ba", "tags": "010111000101001111101011001110110110000000100001010000011011101101010011221212221111212121112222121211121222112221121122122111121112122122211212111111111111111111", "positions_angstrom": [[4.548, 9.423, 6.399], [9.835, 3.424, 9.5], [1.286, 8.733, 9.008], [0.269, 2.125, 9.953], [3.395, 1.936, 15.425], [3.624, 0.548, 10.537], [8.358, 1.677, 8.57], [8.595, 7.397, 7.863], [8.01, 4.345, 7.675], [4.794, 6.961, 10.259], [7.079, 8.586, 5.91], [3.129, 9.626, 12.636], [4.397, 6.359, 8.786], [4.321, 5.8, 7.29], [0.176, 8.385, 17.509], [3.146, 9.569, 11.061], [9.23, 8.96, 10.131], [7.109, 4.989, 11.931], [8.232, 4.107, 15.579], [0.946, 1.65, 8.552], [9.357, 7.53, 9.342], [2.76, 8.645, 8.321], [5.968, 1.417, 9.827], [4.159, 3.267, 16.184], [8.089, 6.135, 5.683], [7.242, 4.876, 6.33], [10.283, 9.739, 12.618], [4.365, 1.801, 9.874], [4.215, 8.464, 10.514], [6.336, 0.711, 5.428], [0.587, 6.804, 17.061], [3.598, 3.822, 17.574], [6.229, 2.314, 7.467], [5.119, 10.184, 15.675], [9.927, 1.016, 10.746], [0.662, 1.818, 6.941], [0.393, 9.435, 6.334], [3.767, 2.085, 8.401], [6.037, 2.273, 5.869], [2.039, 2.406, 6.365], [8.977, 3.139, 8.138], [6.831, 1.205, 8.467], [4.962, 1.218, 15.153], [0.237, 0.528, 6.035], [6.647, 10.227, 7.846], [4.456, 2.57, 5.728], [3.451, 2.866, 6.984], [10.307, 5.287, 17.211], [1.895, 8.942, 5.892], [9.305, 10.077, 11.388], [9.952, 2.892, 6.856], [6.951, 3.549, 5.358], [3.434, 4.455, 7.266], [9.718, 8.455, 5.74], [8.378, 7.651, 6.275], [4.242, 3.142, 10.765], [1.412, 2.625, 10.964], [3.227, 8.516, 6.747], [9.393, 5.312, 15.838], [7.824, 10.468, 11.844], [5.396, 1.321, 13.631], [3.613, 6.975, 6.419], [4.15, 4.663, 15.377], [6.364, 7.137, 10.549], [6.135, 9.835, 6.349], [8.811, 6.348, 10.298], [0.512, 7.299, 9.185], [8.015, 7.403, 12.634], [0.296, 9.447, 7.947], [5.799, 5.492, 6.724], [7.607, 6.434, 11.431], [1.646, 9.381, 10.429], [1.511, 0.053, 23.113], [5.346, 8.807, 22.633], [9.297, 3.695, 20.502], [0.143, 0.056, 24.585], [4.192, 6.964, 20.024], [9.348, 1.802, 24.213], [1.511, 7.053, 23.111], [9.348, 8.801, 24.215], [9.279, 10.395, 20.593], [6.461, 1.94, 19.09], [5.574, 2.412, 16.14], [1.278, 8.911, 18.669], [5.391, 7.056, 24.592], [7.742, 7.027, 19.082], [8.203, 0.052, 24.641], [5.246, 5.318, 20.578], [2.623, 1.803, 22.829], [0.098, 5.387, 20.489], [3.647, 1.65, 19.045], [1.162, 1.585, 18.902], [0.144, 7.056, 24.586], [8.203, 3.553, 24.64], [4.096, 8.801, 24.216], [6.76, 7.053, 23.118], [9.222, 7.012, 20.608], [0.096, 5.308, 22.628], [2.63, 10.484, 19.346], [7.871, 1.803, 22.829], [3.963, 3.771, 20.342], [6.77, 8.89, 19.31], [7.793, 3.549, 19.109], [1.511, 3.553, 23.112], [5.123, 8.709, 20.508], [8.202, 7.052, 24.642], [5.392, 0.055, 24.59], [7.872, 5.304, 22.828], [6.717, 7.441, 17.275], [5.052, 1.899, 20.526], [7.874, 8.802, 22.829], [5.392, 3.555, 24.592], [4.095, 5.302, 24.218], [6.622, 5.282, 19.054], [1.657, 5.297, 19.245], [4.096, 1.802, 24.218], [7.692, 0.287, 19.384], [6.551, 7.047, 20.985], [0.097, 8.807, 22.629], [5.345, 5.308, 22.634], [1.218, 7.143, 21.05], [0.143, 3.554, 24.584], [2.951, 3.554, 24.64], [6.438, 0.204, 21.004], [1.259, 3.382, 20.937], [10.378, 1.781, 20.498], [6.483, 3.55, 21.004], [6.76, 0.052, 23.118], [8.025, 3.546, 17.107], [9.007, 1.797, 18.958], [6.965, 4.825, 14.897], [2.951, 0.052, 24.64], [5.981, 9.233, 17.268], [0.096, 1.808, 22.627], [2.624, 8.803, 22.825], [1.285, 10.476, 20.938], [9.347, 5.303, 24.214], [6.76, 3.553, 23.118], [5.345, 1.808, 22.634], [2.28, 3.381, 19.03], [4.279, 9.275, 18.488], [2.95, 7.052, 24.639], [10.466, 8.658, 20.502], [2.623, 5.303, 22.827], [4.147, 5.969, 11.364], [2.635, 4.466, 11.008], [7.506, 10.447, 17.394], [3.938, 10.376, 20.838], [7.503, 2.417, 12.426], [9.834, 1.428, 16.56], [9.374, 8.373, 18.506], [0.698, 3.948, 17.309], [8.834, 2.908, 14.683], [1.973, 1.309, 13.145], [5.119, 7.014, 14.161], [5.885, 9.159, 12.928], [9.334, 5.492, 18.554], [0.1, 9.288, 16.214], [5.317, 5.165, 13.655], [10.098, 7.717, 14.021], [2.659, 4.158, 12.909], [3.327, 6.504, 17.522]]}, "structure_after_r2SCAN": {"cell_angstrom": [10.5, 10.5, 30.0], "elements": "O O Si Si O O O O O Si O O O Si Si Si O O Si O Si O O Si O Si O Si O O O O O O O Si Si O Si O Si Si Si O O O Si Si O Si O O O O Si O O Si O O O O O O Si O O O O O Si O Hf O O O O Hf Hf Hf O O O O O Hf O Hf O Hf O O O O Hf Hf O O Hf O O O Hf Hf Hf O O O O Hf O O Hf O O Hf Hf O O O O O O O O Hf O Hf O O O O Hf O O O Hf Hf O Hf O O Hf O O Po O O Ba Ba O O O Ba O Ba O O Po Ba O Ba", "tags": "010111000101001111101011001110110110000000100001010000011011101101010011221212221111212121112222121211121222112221121122122111121112122122211212111111111111111111", "positions_angstrom": [[4.548, 9.423, 6.399], [9.829, 3.397, 9.51], [1.286, 8.733, 9.008], [0.255, 2.087, 9.96], [3.392, 1.651, 15.172], [3.624, 0.499, 10.463], [8.358, 1.677, 8.57], [8.595, 7.397, 7.863], [8.01, 4.345, 7.675], [4.75, 6.94, 10.271], [7.079, 8.586, 5.91], [3.056, 9.679, 12.65], [4.397, 6.359, 8.786], [4.321, 5.8, 7.29], [0.102, 7.844, 17.306], [3.116, 9.581, 11.083], [9.233, 8.916, 10.11], [7.022, 4.922, 11.81], [8.284, 3.589, 15.36], [0.946, 1.65, 8.552], [9.357, 7.495, 9.332], [2.76, 8.645, 8.321], [5.964, 1.436, 9.818], [4.136, 2.928, 16.024], [8.089, 6.135, 5.683], [7.242, 4.876, 6.33], [10.196, 9.642, 12.63], [4.353, 1.785, 9.879], [4.158, 8.429, 10.566], [6.336, 0.711, 5.428], [0.522, 6.28, 16.87], [3.493, 3.416, 17.4], [6.229, 2.314, 7.467], [5.048, 9.837, 15.529], [9.942, 0.949, 10.755], [0.662, 1.818, 6.941], [0.393, 9.435, 6.334], [3.767, 2.085, 8.401], [6.037, 2.273, 5.869], [2.039, 2.406, 6.365], [8.977, 3.139, 8.138], [6.831, 1.205, 8.467], [4.954, 0.887, 15.039], [0.237, 0.528, 6.035], [6.647, 10.227, 7.846], [4.456, 2.57, 5.728], [3.451, 2.866, 6.984], [10.256, 4.763, 17.007], [1.895, 8.942, 5.892], [9.262, 10.01, 11.37], [9.952, 2.892, 6.856], [6.951, 3.549, 5.358], [3.434, 4.455, 7.266], [9.718, 8.455, 5.74], [8.378, 7.651, 6.275], [4.219, 3.095, 10.823], [1.392, 2.587, 10.974], [3.227, 8.516, 6.747], [9.347, 4.847, 15.633], [7.763, 10.386, 11.731], [5.559, 1.056, 13.583], [3.613, 6.975, 6.419], [4.221, 4.353, 15.267], [6.33, 7.125, 10.518], [6.135, 9.835, 6.349], [8.79, 6.292, 10.248], [0.512, 7.299, 9.185], [7.992, 7.288, 12.583], [0.296, 9.447, 7.947], [5.799, 5.492, 6.724], [7.559, 6.358, 11.357], [1.62, 9.382, 10.432], [1.423, -0.534, 22.884], [5.258, 8.22, 22.405], [9.21, 3.121, 20.251], [0.055, -0.53, 24.357], [4.112, 6.387, 19.834], [9.26, 1.216, 23.985], [1.422, 6.466, 22.883], [9.26, 8.214, 23.987], [9.197, 9.813, 20.37], [6.383, 1.341, 18.868], [5.513, 2.034, 16.108], [1.216, 8.356, 18.439], [5.303, 6.469, 24.363], [7.655, 6.453, 18.834], [8.115, -0.534, 24.413], [5.177, 4.731, 20.352], [2.535, 1.216, 22.601], [-0.016, 4.829, 20.267], [3.566, 1.105, 18.799], [1.072, 1.01, 18.655], [0.056, 6.469, 24.358], [8.115, 2.967, 24.412], [4.008, 8.215, 23.988], [6.672, 6.466, 22.889], [9.133, 6.461, 20.382], [0.008, 4.722, 22.4], [2.565, 9.932, 19.105], [7.783, 1.216, 22.601], [3.888, 3.196, 20.122], [6.649, 8.31, 19.042], [7.707, 2.955, 18.873], [1.423, 2.966, 22.884], [5.041, 8.134, 20.285], [8.114, 6.465, 24.414], [5.304, -0.532, 24.362], [7.784, 4.717, 22.6], [6.736, 6.883, 17.015], [4.967, 1.324, 20.294], [7.786, 8.216, 22.601], [5.304, 2.968, 24.364], [4.007, 4.716, 23.99], [6.551, 4.7, 18.818], [1.538, 4.735, 19.04], [4.008, 1.215, 23.99], [7.61, -0.316, 19.159], [6.472, 6.475, 20.748], [0.008, 8.22, 22.401], [5.257, 4.721, 22.406], [1.132, 6.574, 20.817], [0.055, 2.968, 24.356], [2.862, 2.967, 24.412], [6.358, -0.404, 20.774], [1.179, 2.787, 20.702], [10.305, 1.193, 20.265], [6.407, 2.97, 20.768], [6.672, -0.535, 22.89], [8.024, 2.994, 16.861], [8.912, 1.206, 18.744], [7.004, 4.175, 14.56], [2.863, -0.534, 24.412], [5.908, 8.65, 17.002], [0.008, 1.221, 22.399], [2.536, 8.216, 22.597], [1.212, 9.909, 20.703], [9.259, 4.716, 23.986], [6.671, 2.967, 22.889], [5.256, 1.222, 22.406], [2.179, 2.826, 18.802], [4.187, 8.69, 18.238], [2.862, 6.466, 24.411], [10.392, 8.09, 20.293], [2.535, 4.716, 22.599], [4.096, 5.937, 11.355], [2.619, 4.404, 11.003], [7.433, 9.858, 17.15], [3.864, 9.82, 20.594], [7.43, 2.324, 12.32], [9.695, 0.829, 16.365], [9.298, 7.837, 18.287], [0.626, 3.41, 17.072], [8.996, 2.445, 14.46], [1.53, 1.169, 13.188], [5.292, 6.829, 14.287], [5.895, 9.02, 12.876], [9.265, 4.953, 18.33], [0.034, 8.747, 16.006], [5.353, 5.022, 13.616], [10.138, 7.379, 13.806], [2.478, 4.273, 12.9], [3.181, 6.072, 17.409]]}, "run_times": ["melt and quench of 2 cells with the learned potential PET-MAD, 64 runs (162 atoms): 1,970 to 12,846 s each on 4 vCPUs (AMD EPYC, Intel Xeon).", "r²SCAN relaxation, 128 runs (162 atoms): 371 to 2,532 s each on 16 vCPUs (AMD EPYC, Intel Xeon).", "HSE06 single point, 4 runs (162 atoms): 584 to 1,464 s each on 16 vCPUs (AMD EPYC, Intel Xeon)."]}